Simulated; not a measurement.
{"formula": "Al2TeSCl2", "space_group": "Cm", "property": "relaxed structure and formation energy", "method": {"name": "r²SCAN+rVV10", "program": "dft", "known_error": "On crystals of molecules or chains in our tests, it missed measured formation enthalpies by 0.07 eV per atom and volumes by 3% on average. Its competing phases and elements may have used any of our builds. Put on one zero, their energies agreed within 0.13 meV per atom in nine of ten, but about one magnetic run in fifty ended in another state."}, "notes": ["The values with spin–orbit coupling rest on a further run, with no atom moved. All the others leave it out.", "The hull is built from a list of measured and predicted phases of these elements, in the same method. Most of those were relaxed by a learned potential and then loosely by DFT, which in a few left the potential's cell as it was.", "A label such as Al1 counts that element's sites, in the structure's order.", "The formation energy is relative to fcc Al, trigonal Te, orthorhombic S₈ and Cl₂ molecules.", "Our list of phases has no other structure of this formula, so none was compared.", "The gap in r²SCAN+rVV10 is typically 20 to 30% too narrow, by our tests."], "structure": {"cell": {"a": 14.525, "b": 3.849, "c": 6.775, "beta": 118.33}, "sites": [["Al", "2a", 0, 0, 0], ["Al", "2a", 0.3582, 0, 0.1093], ["Te", "2a", 0.5644, 0, 0.2933], ["S", "2a", 0.8216, 0, 0.887], ["Cl", "2a", 0.0452, 0, 0.7474], ["Cl", "2a", 0.2938, 0, 0.3292]], "relaxed_in": "r²SCAN+rVV10", "before_relaxation": {"source": "a calculated one from the Open Quantum Materials Database", "space_group": "Cm", "cell": {"a": 14.728, "b": 3.867, "c": 7.002, "beta": 111.33}, "sites": [["Al", "2a", 0, 0, 0], ["Al", "2a", 0.3548, 0, 0.1049], ["Te", "2a", 0.5486, 0, 0.2724], ["S", "2a", 0.8302, 0, 0.8988], ["Cl", "2a", 0.0575, 0, 0.7635], ["Cl", "2a", 0.2794, 0, 0.3109]]}}, "values": {"formation_energy_eV_per_atom": -1.265, "energy_above_hull_meV_per_atom": 59, "cohesive_energy_eV_per_atom": 3.88, "band_gap_eV": 2.76, "gap_is_direct": false, "least_direct_gap_eV": 2.77, "density_g_per_cm3": 2.83, "volume_Å3_per_atom": 27.78, "magnetic_order": "none", "formation_energy_with_spin_orbit_eV_per_atom": -1.262, "band_gap_with_spin_orbit_eV": 2.7, "least_direct_gap_with_spin_orbit_eV": 2.7, "dimensions_of_bonding": 1, "is_polar": true, "nearest_neighbours_Å": {"Al–Cl": 2.1, "Al–S": 2.33, "Al–Te": 2.6}, "neighbours": {"Al1": "1 Cl at 2.10 Å, 1 S at 2.33 Å and 2 Te at 2.60 Å [AlClSTe₂ tetrahedron, angles 95 to 119°]", "Al2": "1 Cl at 2.10 Å, 2 S at 2.34 Å and 1 Te at 2.64 Å [AlClS₂Te tetrahedron, angles 99 to 117°]", "Te": "3 Al (2 at 2.60 and 1 at 2.64 Å)", "S": "3 Al (1 at 2.33 and 2 at 2.34 Å)", "Cl1": "1 Al at 2.10 Å", "Cl2": "1 Al at 2.10 Å"}, "shortest_distances_of_other_pairs_Å": {"Al–Al": 3.15}, "lowest_mixture_of_other_formulas": [{"formula": "AlCl3", "space_group": "C2/m", "share_of_atoms": 0.444, "formation_energy_eV_per_atom": -1.856, "structure_is_from": "the Materials Project"}, {"formula": "Al2TeS2", "space_group": "I4_1md", "share_of_atoms": 0.417, "formation_energy_eV_per_atom": -1.023, "structure_is_by_analogy": true}, {"formula": "Al2Te3", "space_group": "P2_1/c", "share_of_atoms": 0.139, "formation_energy_eV_per_atom": -0.526, "structure_is_from": "the Materials Project"}], "energy_above_that_mixture_meV_per_atom": 59}, "notes_on_the_results": {"notes": ["DFT reaches this structure both by itself and after a learned potential has taken the relaxation's first steps. No distortion of lower symmetry was looked for, except any that an order of spins or orbitals brings, so the crystal may be unstable against one.", "Through its 2 Te, 1 S and 1 Cl, Al1 shares edges with 2 Al, and corners with 2 Al (Al–Te–Al 95°). Through its 1 Te, 2 S and 1 Cl, Al2 shares edges with 2 Al, and corners with 2 Al (Al–S–Al 110°).", "The strongest bonds, judged by their lengths, form chains, and the shortest contact between those is Te–Cl at 3.75 Å.", "No moments survive from a start with parallel spins.", "The band gap is indirect, from the zone-boundary point k = (1, 0, 0) to Γ. The least direct gap lies at Γ. Here k is in the reciprocal axes of the conventional cell."]}, "run_times": {"relaxation_and_ground_state": ["The learned potential PET-MAD, first guess at the structure, which DFT may not use (6 atoms): 15 s on 4 vCPUs (AMD EPYC).", "r²SCAN+rVV10 single point, 3 runs (6 atoms): from 9 s (45 k-points) to 16 s (60 k-points, spin-polarised) on 4 vCPUs (Intel Xeon), summing to 39 s.", "r²SCAN+rVV10 relaxation, 4 runs (6 atoms): from 10 s (45 k-points, 2 steps) to 20 s (48 k-points, 8 steps) on 4 vCPUs (Intel Xeon), summing to 58 s.", "r²SCAN+rVV10 relaxation (6 atoms, 240 k-points, 5 steps): 17 s on 16 vCPUs (Intel Xeon).", "r²SCAN+rVV10 single point with band energies, 2 runs (6 atoms, 60 k-points): 4 s (bands at 39 k-points) and 19 s (bands at 125 k-points) on 4 vCPUs.", "r²SCAN+rVV10+SOC single point with band energies (6 atoms, 45 k-points, bands at 9 k-points): 4 s on 16 vCPUs (AMD EPYC).", "Together these used 15 vCPU-minutes."]}}